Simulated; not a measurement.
{"formula": "Rb5(HF2)F4·2H2O", "space_group": "Pccn", "property": "refractive index and optical absorption", "method": {"name": "r²SCAN by independent particles, moved to HSE06's gap, without excitons, local fields, phonons or spin–orbit coupling", "program": "dft", "known_error": "In our tests on 54 crystals with direct gaps over 1.2 eV, it missed the refractive index measured below the gap by 3% on average, while Abbe numbers were about a quarter too high, and absorption near the edge was often only half the measured."}, "notes": ["The onsets share the error of HSE06's gap. In our tests on 19 crystals other than halides to which it gave over 6 eV, HSE06 missed the measured gap, mostly an edge of absorption, by 0.65 eV on average, and was usually too narrow.", "The remaining notes are on the crystal's structure and ground state.", "The gap in r²SCAN is typically 20 to 30% too narrow, by our tests."], "values": {"refractive_index_at_long_wavelengths": 1.43, "electronic_permittivity": 2.05, "refractive_index_at_589_nm": 1.44, "refractive_index_at_589_nm_by_polarisation": {"along a": 1.43, "along b": 1.44, "along c": 1.44}, "birefringence_at_long_wavelengths": 0.014, "birefringence_at_589_nm": 0.014, "abbe_number": 97, "onset_of_direct_absorption_at_1_per_μm_eV": 7.91, "onset_above_band_gap_eV": 0.38, "onset_of_direct_absorption_at_10_per_μm_eV": 9.19, "direct_absorption_at_589_nm_per_μm": 0, "efficiency_of_an_ideal_solar_cell_0.5_μm_thick_by_direct_absorption_percent": 0.0}, "structure": {"cell": {"a": 11.864, "b": 13.443, "c": 7.05}, "sites": [["Rb", "4c", 0.25, 0.25, 0.1838], ["Rb", "8e", 0.0486, 0.6645, 0.1385], ["Rb", "8e", 0.1588, 0.5171, 0.6067], ["O", "8e", 0.0626, 0.0466, 0.7197], ["H", "4d", 0.25, 0.75, 0.3668], ["H", "8e", 0.0631, 0.0995, 0.8183], ["H", "8e", 0.1079, 0.0698, 0.6094], ["F", "8e", 0.0478, 0.1664, 0.002], ["F", "8e", 0.1757, 0.1021, 0.4307], ["F", "8e", 0.2348, 0.6666, 0.8655]], "relaxed_in": "r²SCAN", "starting_structure": "a calculated one from the Materials Project"}, "ground_state": {"method": "r²SCAN", "program": "dft", "energy_above_hull_meV_per_atom": 0, "magnetic_order": "none"}, "notes_on_the_results": {"notes": ["Every transition is moved up by 1.20 eV, which makes the least direct gap 7.53 eV, as in HSE06. That is also its band gap.", "The transition across r²SCAN's least direct gap, at Γ, is weak: its Kane energy 2|p|²/m is 0.04 eV, as a mean over polarisations (0.00 along a, 0.00 along b and 0.11 along c). That is summed over the 4 transitions within about 0.03 eV of the lowest. The first transition at that point whose mean Kane energy is 1 eV or more lies 0.33 eV higher.", "Direct absorption that is under 1 per μm, but can still matter in a thick piece, begins at the least direct gap of 7.53 eV.", "Some polarisation reaches 1 per μm at 7.88 eV, and at 7.97 eV all of them do, a spread of 0.09 eV. By axis, it is first reached at 7.88 eV along a, 7.97 eV along b and 7.89 eV along c.", "Up to 15 eV, the mean ε₂, smoothed by 0.1 eV, has a peak of 1.6 at 11.4 eV."]}, "run_times": {"this_property": ["HSE06 single point with band energies (72 atoms, 4 k-points, bands at 6 k-points): 51 s on 32 vCPUs (AMD EPYC).", "r²SCAN single point with independent-particle optics (72 atoms, 16 k-points, 455 bands, k·p interpolation between the k-points): 98 s on 16 vCPUs (AMD EPYC).", "r²SCAN single point with independent-particle optics (72 atoms, 16 k-points, 1 k-point for the optics, 155 empty bands): 54 s on 16 vCPUs (AMD EPYC).", "Together these used 68 vCPU-minutes."]}}